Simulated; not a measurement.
{"formula": "Al2SbAs", "space_group": "P-4m2", "property": "infrared spectrum", "method": {"name": "r²SCAN+rVV10, from the harmonic vibrations at Γ and the Born charges, with the response to a field in r²SCAN", "program": "dft", "known_error": "In our tests of r²SCAN on 200 measured infrared and Raman lines of 41 crystals, half of the frequencies were within 1.6% and nine in ten within 7%, soft ones worst, but no intensity was compared with a measurement."}, "notes": ["By symmetry, the optical modes are A1, seen in Raman spectra alone; and 2B2 + 3E, seen in both Raman and infrared spectra.", "The lines are at their harmonic, transverse frequencies. Stability away from Γ wasn't calculated. Intensities are areas, averaged over directions and for a mole of the formula as it's written. A relative one has the largest as 100, and is null where symmetry forbids the line. Brackets give the direction of the field that is absorbed. Only the main shares of the kinetic energy are given. A line with no motion named may still stretch bonds.", "The values leave out spin–orbit coupling.", "The remaining notes are on the crystal's structure and ground state.", "Without spin–orbit coupling, a narrow gap in r²SCAN+rVV10 of a compound of Sb, Te, Hg or Tl can be too wide as well as too narrow.", "With spin–orbit coupling a gap in r²SCAN+rVV10 is usually too narrow, so it needn't be nearer the real one than the gap without."], "structure": {"cell": {"a": 4.178, "c": 5.918}, "sites": [["Al", "2g", 0, 0.5, 0.2691], ["Sb", "1a", 0, 0, 0], ["As", "1c", 0.5, 0.5, 0.5]], "relaxed_in": "r²SCAN+rVV10", "starting_structure": "a calculated one from the Open Quantum Materials Database"}, "values": {"infrared_active_lines": 5, "strongest_line_cm-1": 335, "its_intensity_km_per_mol": 755, "total_intensity_km_per_mol": 1169, "highest_polar_longitudinal_frequency_cm-1": 365, "lines": [{"frequency_cm-1": 84, "symmetry": "E (⊥ c)", "relative_intensity": 0, "raman_active": true, "kinetic_energy": "As 42%, Sb 34%, Al 24%"}, {"frequency_cm-1": 185, "symmetry": "B2 (∥ c)", "relative_intensity": 0, "raman_active": true, "kinetic_energy": "As 57%, Sb 43%"}, {"frequency_cm-1": 308, "symmetry": "E (⊥ c)", "relative_intensity": 4, "raman_active": true, "kinetic_energy": "Al 77%, As 15%", "motion": "stretches Al–As and Al–Sb"}, {"frequency_cm-1": 335, "symmetry": "E (⊥ c)", "relative_intensity": 100, "raman_active": true, "kinetic_energy": "Al 78%", "motion": "stretches Al–Sb and Al–As"}, {"frequency_cm-1": 337, "symmetry": "B2 (∥ c)", "relative_intensity": 51, "raman_active": true, "kinetic_energy": "Al 78%", "motion": "stretches Al–Sb and Al–As"}, {"frequency_cm-1": 367, "symmetry": "A1", "relative_intensity": null, "raman_active": true, "kinetic_energy": "Al 100%", "motion": "stretches Al–Sb and Al–As"}]}, "ground_state": {"method": "r²SCAN+rVV10", "program": "dft", "energy_above_hull_meV_per_atom": 37, "magnetic_order": "none"}, "notes_on_the_results": {"notes": ["The Born charges, as means over directions and each element's atoms, are 2.03 for Al, −1.81 for Sb and −2.24 for As."]}, "run_times": {"this_property": ["r²SCAN+rVV10 finite-difference Γ-point phonons with their ground state (4 atoms, 216 k-points): 54 s on 16 vCPUs (AMD EPYC).", "r²SCAN DFPT permittivity and Born charges with their ground state (4 atoms, 216 k-points, 672-point k-mesh for the field's response in a reduced basis): 2.3 min on 4 vCPUs (AMD EPYC).", "Together these used 24 vCPU-minutes."]}}